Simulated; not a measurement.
{"formula": "Bi2Zr2O7", "space_group": "Fd-3m", "property": "quasiparticle band gap", "method": {"name": "G₀W₀ from r²SCAN, without phonons or spin–orbit coupling, but for the values that name the coupling", "program": "dft", "known_error": "In our tests on 47 oxides of early transition metals, G₀W₀ from r²SCAN was nearly always too wide: by 0.3 eV on average against ten band gaps, and by 1.2 against 37 edges of absorption. With Ti, V or Cr that is probably partly because our basis is incomplete."}, "notes": ["For the gap with spin–orbit coupling, each band edge is moved as the coupling moves it in r²SCAN.", "The DFT code gives the quasiparticle levels, and our own scripts extrapolate them in plane waves and k-points and interpolate them onto a denser mesh of k-points."], "caution": "Some of these results are doubtful; see the notes after them.", "values": {"band_gap_eV": 4.21, "gap_type": "indirect, but nearly direct", "valence_top_at": "W", "conduction_bottom_at": "X", "least_direct_gap_eV": 4.22, "least_direct_gap_at": "X", "numerical_error_eV": 0.1, "quasiparticle_weight_at_valence_top": 0.76, "quasiparticle_weight_at_conduction_bottom": 0.82, "gap_between_the_same_states_in_r²SCAN_eV": 3.31, "gap_between_the_same_states_with_bare_exchange_eV": 11.0, "band_gap_with_spin_orbit_eV": 3.65, "conduction_bottom_with_spin_orbit_at": "L", "least_direct_gap_with_spin_orbit_eV": 3.69}, "measured": ["Measured on Bi2Zr2O7 (defect fluorite, Fm-3m): band gap 2.27 eV (powder, UV-Vis-NIR diffuse reflectance)."], "structure": {"origin_choice": 2, "cell": {"a": 10.724}, "sites": [["Bi", "16c", 0, 0, 0], ["Zr", "16d", 0.5, 0.5, 0.5], ["O", "8a", 0.125, 0.125, 0.125], ["O", "48f", 0.4166, 0.125, 0.125]], "relaxed_in": "r²SCAN", "starting_structure": "a calculated one from the Materials Project"}, "ground_state": {"method": "r²SCAN", "program": "dft", "energy_above_hull_meV_per_atom": 75, "band_gap_eV": 3.31, "band_gap_with_spin_orbit_eV": 2.76, "magnetic_order": "none"}, "notes_on_the_results": {"notes": ["At their nearest, the two edges' k-points lie 0.29 Å⁻¹ apart.", "Other k-points, in another valley or along a flat band, lie so near an edge in energy that whether the gap is direct is too close to tell. Taken at face value, the valence band is 0.01 eV lower at X than at W.", "In r²SCAN the valence-band top is at X, where G₀W₀'s band is too near its own top to tell which is higher.", "On 16 k-points, with the screening and the empty bands cut off at 100 eV, G₀W₀'s gap is an unconverged 3.76 eV. Extrapolating the mesh, from 8 and 16 points, changes that by +0.04 eV. Extrapolating the basis, by runs with harder PAW files and cutoffs of up to 260 eV on a coarser mesh, and by a remainder that is fitted to higher cutoffs in small cells, changes it by +0.41 eV. An edge lies between the mesh's points, where the correction is interpolated. The numerical error is about ±0.10 eV, mostly from the basis.", "The remaining notes are on the crystal's structure and ground state.", "Another structure of this formula, one built by analogy with a form of Bi₂Hf₂O₇, in space group C2, lies 42 meV per atom below the crystal."]}, "run_times": {"this_property": ["G₀W₀@r²SCAN quasiparticle energies with their ground state, 5 runs (22 atoms): from 12 s (1 k-point, 796 bands, 100 eV screening cutoff) to 33 s (16 k-points, 796 bands, 100 eV screening cutoff) on 4 vCPUs (AMD EPYC), summing to 1.9 min.", "G₀W₀@r²SCAN quasiparticle energies with their ground state (22 atoms, 1 k-point, 3,047 bands, 260 eV screening cutoff): 17 s on 16 vCPUs (AMD EPYC).", "r²SCAN single point with band energies (22 atoms, 3×3×3 k-mesh, bands at 1 k-point): 8 s on 4 vCPUs (Intel Xeon 6975P-C).", "r²SCAN+SOC single point with band energies (22 atoms, 3×3×3 k-mesh, with a search for the band edges over many further k-points): 17 s on 16 vCPUs (AMD EPYC).", "Together these used 17 vCPU-minutes."]}}